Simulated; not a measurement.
{"formula": "La6AsP3Se2", "space_group": "C2/m", "property": "relaxed structure and formation energy", "method": {"name": "r²SCAN+rVV10", "program": "dft"}, "notes": ["A learned potential took the relaxation's first steps, and DFT finished it. No distortion of lower symmetry was looked for, except any that an order of spins or orbitals brings, so the crystal may be unstable against one.", "The hull is built from a list of measured and predicted phases of these elements, in the same method. Most of those were relaxed by a learned potential and then loosely by DFT, which in a few left the potential's cell as it was.", "The states at the Fermi level are averaged over about 0.1 eV.", "A label such as La1 counts that element's sites, in the structure's order.", "The formation energy is relative to double hcp La, grey As, black P (measured enthalpies usually start from red P or else from white P, which lies higher) and trigonal Se.", "Our list of phases has no other structure of this formula, so none was compared."], "values": {"formation_energy_eV_per_atom": -2.041, "energy_above_hull_meV_per_atom": 0, "cohesive_energy_eV_per_atom": 5.75, "band_gap_eV": 0.0, "states_at_fermi_level_per_eV_per_atom": 0.32, "unenhanced_sommerfeld_coefficient_mJ_per_K2_per_mol_of_atoms": 0.76, "density_g_per_cm3": 5.72, "volume_Å3_per_atom": 28.06, "magnetic_order": "none", "dimensions_of_bonding": 3, "is_polar": false, "nearest_neighbours_Å": {"La–P": 2.96, "La–As": 3.06, "La–Se": 3.09}, "neighbours": {"La1": "3 P (1 at 2.96 and 2 at 2.97 Å) and 3 Se (1 at 3.09 and 2 at 3.10 Å) [LaP₃Se₃ octahedron, angles 87 to 93°]", "La2": "3 P (2 at 2.99 and 1 at 3.01 Å), 1 As at 3.06 Å and 2 Se at 3.11 Å [LaP₃AsSe₂ octahedron]", "La3": "3 P (1 at 3.01 and 2 at 3.02 Å), 2 As at 3.06 Å and 1 Se at 3.11 Å [LaP₃As₂Se octahedron]", "As": "6 La at 3.06 Å", "P1 and P2": "6 La at 2.96 to 3.02 Å", "Se": "6 La (1 at 3.09, 2 at 3.10 and 3 at 3.11 Å)"}, "lowest_mixture_of_other_formulas": [{"formula": "La3P2Se", "space_group": "P-3m1", "share_of_atoms": 0.75, "formation_energy_eV_per_atom": -2.04, "structure_is_from": "OQMD"}, {"formula": "La3As2Se", "space_group": "Immm", "share_of_atoms": 0.25, "formation_energy_eV_per_atom": -2.037, "structure_is_from": "Alexandria"}], "energy_above_that_mixture_meV_per_atom": -1}, "structure": {"cell": {"a": 18.754, "b": 4.286, "c": 8.622, "beta": 103.65}, "sites": [["La", "4i", 0.1626, 0, 0.5922], ["La", "4i", 0.1676, 0, 0.0742], ["La", "4i", 0.4974, 0, 0.2517], ["As", "2a", 0, 0, 0], ["P", "2c", 0, 0, 0.5], ["P", "4i", 0.3325, 0, 0.1674], ["Se", "4i", 0.3322, 0, 0.6644]], "relaxed_in": "r²SCAN+rVV10", "before_relaxation": {"source": "a calculated one from the Alexandria database", "space_group": "C2/m", "cell": {"a": 18.803, "b": 4.298, "c": 8.63, "beta": 103.66}, "sites": [["La", "4i", 0.1625, 0, 0.5924], ["La", "4i", 0.1679, 0, 0.0739], ["La", "4i", 0.4972, 0, 0.2523], ["As", "2a", 0, 0, 0], ["P", "2c", 0, 0, 0.5], ["P", "4i", 0.3325, 0, 0.1674], ["Se", "4i", 0.3323, 0, 0.6647]]}}, "notes_on_the_results": {"notes": ["Through its 3 P and 3 Se, La1 shares edges with 12 La, and corners with 6 La (La–P/Se–La 178 to 180°). Through its 1 As, 3 P and 2 Se, La2 shares edges with 12 La, and corners with 6 La (La–P/As/Se–La 178 to 180°). Through its 2 As, 3 P and 1 Se, La3 shares edges with 12 La, and corners with 6 La (La–P/As/Se–La 178 to 180°).", "No lower state came from starting with parallel spins."], "on_the_method": {"known_error": "On compounds with a large volume per atom in our tests, it missed measured formation enthalpies by 0.06 eV per atom and volumes by 1.7% on average. Its competing phases and elements may have used any of our builds. Put on one zero, their energies agreed within 0.13 meV per atom in nine of ten, but about one magnetic run in fifty ended in another state."}}, "run_times": {"relaxation_and_ground_state": ["The learned potential PET-MAD, first guess at the structure, which DFT may not use (12 atoms): 10 s on 4 vCPUs (AMD EPYC).", "r²SCAN+rVV10 single point (12 atoms, 36 k-points, spin-polarised): 23 s on 4 vCPUs (AMD EPYC).", "r²SCAN+rVV10 single point, 4 runs (12 atoms): from 8 s (96 k-points, light settings) to 15 s (288 k-points) on 16 vCPUs (AMD EPYC), summing to 47 s.", "r²SCAN+rVV10 relaxation (12 atoms, 135 k-points, 4 steps): 14 s on 16 vCPUs (AMD EPYC).", "r²SCAN+rVV10 single point with band energies (12 atoms, 135 k-points, bands at 196 k-points): 24 s on 16 vCPUs (AMD EPYC).", "Together these used 25 vCPU-minutes."]}}